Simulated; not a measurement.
{"formula": "GaN", "space_group": "P6_3mc", "property": "point defect", "of": {"defect": "interstitial K"}, "method": {"name": "r²SCAN supercell at one k-point, searched from several starting structures in PBEsol, relaxed in VASP, given its energies by single points in our DFT code, corrected for its size, and set against HSE06's band edges, with VASP's changes of energy in a larger supercell of 140 atoms", "program": "VASP 6.6.1 for the supercells' structures, with our DFT code for their energies, our DFT code for the band edges and the permittivity, and pydefect 0.10.1 for the correction", "known_error": "This sort of defect wasn't checked systematically, but donors' levels deeper than 0.1 eV were 0.4 eV from measured ones on average, and anion vacancies' 0.6 eV; formation energies were 0.5 eV off for Schottky and Frenkel pairs, nearly all in halides, and a like calculation of neutral oxygen vacancies was 0.8 eV off; those tests had no larger supercell. All those tests but the oxygen vacancies' had VASP's energies for the supercells, and not our DFT code's. The cells weren't relaxed again in our DFT code, which would usually change the energies only slightly."}, "notes": ["Charges from +1 to −1 were calculated, in a supercell of 72 atoms whose images lie 9.5 Å apart. There, at one mean-value k-point, away from Γ, VASP relaxed nine defect structures with PBEsol, and then, with r²SCAN, the best at each charge that the defect held. A relaxation stops, often at its first step in the second functional, once it is predicted to gain under 4 meV more in the first or 8 meV in the second, and that gain is counted. One that runs out of steps may have up to 50 meV left. The size correction (after Kumagai and Oba) uses a static permittivity of 9.6 to 10.6 by axis.", "N₂ is taken as no richer than at 1000 K and 1 bar, and all else is at 0 K.", "Only its likeliest places were calculated, so a lower one may have been missed. Only the nearest neighbours are listed, so longer bonds may be left out. HSE06 often makes so wide a gap too narrow, by a few tenths of an eV or, in the widest, by over 2 eV, so levels may lie further from one edge or both than is given, and one just inside the true gap may be missed. The edges' error also passes into the formation energies of charged states, and of those with a shallow or localised carrier.", "The remaining notes are on the crystal's structure and ground state.", "The gap in r²SCAN is typically 20 to 30% too narrow, by our tests."], "structure": {"cell": {"a": 3.183, "c": 5.183}, "sites": [["Ga", "2b", "1/3", "2/3", 0], ["N", "2b", "1/3", "2/3", 0.3768]], "relaxed_in": "r²SCAN", "starting_structure": "a calculated one from the Materials Project"}, "values": {"host_band_gap_eV": 3.2, "stable_charges": [1, 0], "transition_levels": [{"charges": "+1/0", "above_valence_band_eV": 3.17, "below_conduction_band_eV": 0.03, "kind": "shallow donor"}], "formation_energy_with_fermi_level_at_valence_band_top_eV": {"+1": 5.96, "0": 9.13}, "formation_energy_with_fermi_level_in_mid_gap_eV": 7.56, "growth_for_these_energies": {"favours_the_defect": "most", "chemical_potentials_from_elements_at_0_K_eV": {"K": -0.16}, "in_equilibrium_with": ["N₂ gas at 1000 K and 1 bar", "solid K₂Ga₃ from the Materials Project"]}}, "ground_state": {"method": "r²SCAN", "program": "our DFT code", "energy_above_hull_meV_per_atom": 0, "magnetic_order": "none"}, "notes_on_the_results": {"notes": ["Aligned by the mean electrostatic potential, HSE06's valence-band top lies 0.56 eV below r²SCAN's, and its conduction-band bottom 0.30 eV above r²SCAN's, whose gap is 2.34 eV with the supercell's settings. Unless it is said below, a deep level stays put while those edges move, so its depth changes by that edge's shift.", "The formation energies and levels are from single points in our DFT code with r²SCAN, at the same k-point, on the structures that VASP relaxed: the perfect cell's and the defect's at a charge of +1. The elements' energies are our DFT code's too, as the chemical potentials are. The structures, the spins, the orbitals that decide which states count, the band masses and the changes in the larger supercell are VASP's. So are r²SCAN's own gap and band edges above.", "With r²SCAN, VASP also relaxed the states that are stable or nearly so in a larger supercell, of 140 atoms whose images lie 12.2 Å apart, and corrected them likewise. That changed their energies by +0.21 eV at +1. The results include those changes, while the structures and any other state's energy are the first cell's. Counting from the valence-band top, the first cell alone gave (+1/0) shallow, about 0.027 eV from the conduction-band bottom by a hydrogen-like model. A still larger cell might move the formation energy by up to as much again, either way.", "The level (+1/0) is shallow: no deeper state of its electron was found by a search that began in PBEsol, and a hydrogen-like model with a calculated band mass of 0.19 free-electron masses binds it by roughly 0.027 eV.", "At a charge of +1, it has 5 N at 2.26 to 2.57 Å and 5 Ga at 2.38 to 2.67 Å, and one Ga atom has moved 1.2 Å away from it.", "From its element at 0 K, whatever else that would form, it costs 0.16 eV less.", "The functionals r²SCAN, HSE06 and DD-RSH-CAM agree that this defect can turn positive (a donor level), and that it is stable at a charge of +1 and 0. A level counts here however deep it is, and needn't dope the crystal. The one level that can be compared is (+1/0): r²SCAN, HSE06 and DD-RSH-CAM make it shallow by the same hydrogen-like model, and differ by under 1% of the gap. These results aren't independent: each hybrid starts from r²SCAN's structures and spins and tries no other charge, and r²SCAN takes HSE06's band edges. The programs differ too, since r²SCAN's energies are our DFT code's and a hybrid's are VASP's, which can account for part of any disagreement."]}, "run_times": {"this_property": ["Our DFT code, r²SCAN single point, 3 runs: from 5 s (4 atoms, 245 k-points) to 20 s (73 atoms, 1 k-point, charged cell) on 4 vCPUs, summing to 44 s.", "Our DFT code, HSE06 single point (4 atoms, 245 k-points): 9 s on 16 vCPUs (AMD EPYC).", "Our DFT code, r²SCAN single point with band energies (4 atoms, 486 k-points, bands at 4 k-points): 3 s on 4 vCPUs (AMD EPYC).", "Our DFT code, r²SCAN DFPT Γ-point phonons, permittivity and Born charges with their ground state (4 atoms, 486 k-points, further k-points of its own for the field's response): 17 s on 4 vCPUs (AMD EPYC).", "pydefect, finite-size charge corrections, 9 runs: 2 to 3 s each on 4 vCPUs (AMD EPYC), summing to 23 s.", "Its runs, timed or not, include those on the perfect crystal, and any on an element, but not those behind its hull of competing phases."]}}